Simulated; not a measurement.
{"material": "amorphous Sn₄₄Ga₂₉Si₂₇ oxide", "family": "amorphous oxide semiconductors", "design": {"base": "Sn", "second": "Ga", "second_percent": 29, "third": "Si", "third_percent": 27, "fourth": null, "fourth_percent": 0}, "nominal_atomic_percent": {"Ga": 10.16, "O": 64.97, "Si": 9.46, "Sn": 15.41}, "method": "One cell of this glass, which learned potentials quenched from the melt and DFT then relaxed. One cell's values scatter about the glass's. Springs kept the hot anions from pairing. So fast a quench leaves more disorder than a real glass has, and the composition may really crystallise or unmix. VASP then calculated the cells in r²SCAN+rVV10 at one k-point, without spin. A cell counts as relaxed if no force is over 0.15 eV/Å. A learned potential proposes how the ions follow a strain or a field, and directions in which it slides are pinned. That can leave one cell's modulus a fifth too high. The moduli are Voigt's averages, an upper bound. Neighbours are counted within 1.32 times the cation's usual distance to its three nearest anions, and their means are over the cations. The mean bond length averages each kind of bond's median. The formation energy is from the elements' crystals and molecules, whose runs had their own cutoff and k-meshes, with no correction. The electrons' responses are plain r²SCAN's. The spectrum is of independent electrons on a finer mesh, with the empty bands raised by HSE06's shift. Tauc's line is fitted where α is 30,000 to 200,000 per cm, and no gap is given where it ends well below the cells' lowest transitions. The index is at 633 nm, from ε∞ in a finite field, with that spectrum's dispersion.", "check_against_measurements": {"summary": "Against measurements on dense films and bulk glasses of oxides and oxynitrides, this method's mean error, and its root-mean-square error in a change, were: density 1% low and 5% (45 cases); Young's modulus 18% low and 21% (29 cases); index 1% high and 3% (34 cases); dielectric constant κ 3% low and 37% (76 cases); Tauc gap 13% low and 23% (31 cases, and 1 with no value). Over amorphous materials of all sorts, they were 1% high and 2% for 50 bond lengths, and 1% high and 13% for 53 coordination numbers. No formation energy or thermal conductivity was compared.", "properties": {"density": {"bar": "met", "least_change_taken_as_resolved": "12%"}, "Young's modulus": {"bar": "missed, with an error in a change of 21% (23% among films), against a bar of 11% and 64% for predicting no change", "least_change_taken_as_resolved": "26%"}, "refractive index": {"bar": "missed, with an error in a change of 4.1% among films, against a bar of 3.5% and 19% for predicting no change", "least_change_taken_as_resolved": "7%"}, "dielectric constant κ": {"bar": "missed, with an error in a change of 37% (45% among films), against a bar of 15% and 90% for predicting no change", "least_change_taken_as_resolved": "57%"}, "mean bond length": {"bar": "missed, with an error in a change of 2.7% among films, against a bar of 2% and 22% for predicting no change", "least_change_taken_as_resolved": "4%"}, "mean coordination number": {"bar": "missed, with an error in a change of 13% (15% among films), against a bar of 10% and 69% for predicting no change", "least_change_taken_as_resolved": "17%"}}}, "atoms_in_the_cell": {"Ga": 10, "O": 65, "Si": 10, "Sn": 15}, "density_g_per_cm3": 4.896, "youngs_modulus_gpa": 89.156, "mean_coordination": 4.914, "mean_bond_length_angstrom": 1.919, "formation_energy_ev_per_atom": -2.092, "bulk_modulus_gpa": 71.214, "shear_modulus_gpa": 34.521, "failures": [], "structure_from_the_learned_potential": {"cubic_cell_side_angstrom": 10.923, "positions_angstrom": {"Ga": [[7.386, 10.001, 9.198], [6.704, 1.977, 8.729], [2.537, 9.521, 9.029], [7.599, 9.284, 4.154], [6.132, 7.748, 10.865], [5.758, 7.254, 7.85], [10.589, 6.021, 5.586], [1.474, 8.999, 5.713], [10.508, 10.06, 8.709], [6.643, 3.452, 2.944]], "O": [[8.749, 9.083, 5.553], [10.792, 0.59, 7.637], [3.147, 8.966, 10.922], [7.471, 5.019, 3.264], [7.404, 6.262, 10.764], [1.061, 9.11, 7.597], [6.194, 2.358, 4.364], [0.752, 5.238, 8.276], [0.912, 3.933, 0.363], [4.837, 0.889, 6.156], [1.429, 7.081, 5.787], [4.88, 1.913, 9.455], [4.403, 6.705, 6.823], [2.573, 1.385, 7.426], [10.761, 8.663, 1.202], [8.977, 1.92, 4.775], [3.584, 4.827, 5.049], [1.954, 6.526, 0.346], [0.899, 6.932, 2.971], [4.344, 9.739, 3.45], [0.498, 9.487, 4.315], [9.036, 6.911, 1.945], [3.185, 1.369, 3.859], [2.621, 7.606, 9.0], [6.276, 5.528, 8.487], [2.499, 2.163, 1.451], [3.928, 10.283, 8.221], [3.753, 7.199, 3.384], [8.724, 9.502, 2.793], [10.333, 1.087, 1.513], [4.613, 6.729, 10.562], [6.043, 4.903, 5.79], [2.298, 4.707, 2.271], [8.677, 4.984, 8.758], [2.87, 10.135, 5.788], [9.45, 2.67, 9.862], [3.467, 3.817, 10.653], [7.094, 0.809, 10.252], [6.311, 7.986, 4.079], [1.942, 10.768, 2.01], [7.702, 8.869, 10.839], [1.257, 10.55, 9.844], [7.167, 0.445, 7.717], [5.136, 3.563, 1.902], [7.456, 7.149, 6.923], [10.017, 4.589, 2.677], [10.199, 5.81, 10.836], [7.289, 2.928, 7.239], [10.601, 8.194, 9.551], [9.586, 10.676, 10.255], [5.315, 8.479, 1.59], [6.014, 8.599, 9.059], [1.23, 2.697, 8.917], [7.422, 2.284, 1.553], [4.078, 4.115, 7.507], [6.81, 3.551, 10.09], [8.774, 9.229, 8.126], [0.735, 2.021, 3.503], [6.739, 10.82, 4.662], [9.414, 6.72, 4.279], [5.012, 0.682, 1.584], [0.755, 4.804, 4.731], [0.548, 2.765, 6.394], [10.008, 7.193, 6.968], [9.34, 4.608, 5.867]], "Si": [[0.918, 1.768, 7.539], [3.592, 0.153, 6.854], [8.701, 8.204, 6.858], [8.875, 5.707, 3.043], [3.126, 7.282, 10.566], [4.522, 5.143, 6.31], [7.282, 5.059, 9.677], [2.441, 3.691, 0.981], [1.998, 1.401, 2.805], [4.993, 8.174, 3.231]], "Sn": [[4.98, 0.745, 4.119], [5.61, 2.32, 0.473], [0.774, 7.172, 8.196], [0.305, 10.506, 0.666], [7.424, 1.415, 5.858], [2.351, 5.95, 4.09], [10.621, 4.186, 9.584], [10.28, 8.38, 3.21], [10.54, 3.107, 4.704], [8.807, 1.449, 0.335], [0.535, 5.616, 1.501], [3.846, 10.046, 1.494], [3.272, 3.001, 8.824], [9.264, 7.632, 0.059], [7.659, 4.93, 6.871]]}}, "structure_relaxed_by_dft": {"cubic_cell_side_angstrom": 10.881, "positions_angstrom": {"Ga": [[7.335, 9.963, 9.172], [6.653, 1.974, 8.696], [2.555, 9.495, 9.007], [7.59, 9.235, 4.153], [6.109, 7.704, 10.834], [5.708, 7.232, 7.804], [10.542, 6.002, 5.557], [1.511, 8.985, 5.681], [10.473, 10.012, 8.671], [6.588, 3.466, 2.936]], "O": [[8.759, 9.076, 5.552], [10.692, 0.587, 7.586], [3.132, 8.923, 0.017], [7.401, 5.049, 3.227], [7.389, 6.24, 10.722], [1.085, 9.1, 7.561], [6.193, 2.337, 4.342], [0.771, 5.209, 8.241], [0.865, 3.893, 0.377], [4.831, 0.952, 6.162], [1.431, 7.058, 5.789], [4.825, 1.901, 9.434], [4.356, 6.67, 6.762], [2.536, 1.358, 7.405], [10.737, 8.654, 1.188], [8.967, 1.864, 4.767], [3.547, 4.76, 5.016], [1.897, 6.504, 0.323], [0.9, 6.916, 2.958], [4.345, 9.68, 3.465], [0.546, 9.488, 4.276], [9.041, 6.896, 1.922], [3.18, 1.361, 3.856], [2.652, 7.57, 8.954], [6.238, 5.514, 8.45], [2.511, 2.148, 1.424], [3.965, 10.269, 8.228], [3.751, 7.147, 3.357], [8.703, 9.495, 2.779], [10.316, 1.119, 1.503], [4.589, 6.667, 10.565], [6.01, 4.866, 5.732], [2.275, 4.692, 2.257], [8.641, 4.961, 8.701], [2.949, 10.07, 5.781], [9.381, 2.66, 9.818], [3.404, 3.862, 10.574], [7.042, 0.808, 10.24], [6.323, 7.912, 4.072], [1.944, 10.724, 2.006], [7.674, 8.845, 10.808], [1.279, 10.557, 9.798], [7.145, 0.426, 7.705], [5.081, 3.56, 1.873], [7.411, 7.128, 6.871], [9.951, 4.564, 2.692], [10.137, 5.779, 10.778], [7.263, 2.916, 7.205], [10.609, 8.154, 9.501], [9.549, 10.631, 10.228], [5.321, 8.445, 1.595], [5.963, 8.562, 9.038], [1.186, 2.675, 8.885], [7.401, 2.297, 1.564], [4.067, 4.084, 7.48], [6.764, 3.535, 10.047], [8.732, 9.164, 8.13], [0.74, 2.031, 3.475], [6.696, 10.737, 4.701], [9.366, 6.734, 4.265], [5.007, 0.659, 1.602], [0.752, 4.791, 4.701], [0.526, 2.77, 6.368], [9.964, 7.143, 6.965], [9.276, 4.59, 5.791]], "Si": [[0.88, 1.75, 7.503], [3.612, 0.167, 6.856], [8.67, 8.167, 6.842], [8.822, 5.712, 3.037], [3.108, 7.237, 10.535], [4.492, 5.1, 6.267], [7.25, 5.038, 9.634], [2.413, 3.681, 0.964], [2.002, 1.397, 2.787], [5.001, 8.118, 3.23]], "Sn": [[4.969, 0.735, 4.125], [5.592, 2.287, 0.481], [0.821, 7.14, 8.123], [0.32, 10.494, 0.652], [7.408, 1.391, 5.846], [2.345, 5.908, 4.057], [10.57, 4.165, 9.534], [10.264, 8.379, 3.19], [10.487, 3.102, 4.668], [8.77, 1.444, 0.345], [0.498, 5.593, 1.497], [3.838, 9.988, 1.52], [3.23, 2.989, 8.788], [9.248, 7.624, 0.034], [7.616, 4.912, 6.826]]}}, "run_times": ["melt and quench on the learned potential PET-MAD-S 1.6 (with VASP's single points, to correct its pressure), 6 runs (97 to 100 atoms): 1,839 to 3,565 s each on 16 vCPUs (AMD EPYC, Intel Xeon).", "r²SCAN+rVV10 relaxation in VASP, 6 runs (97 to 100 atoms): 469 to 2,550 s each on 16 vCPUs (AMD EPYC, Intel Xeon).", "r²SCAN response to a field in VASP, 4 runs (97 to 100 atoms): 950 to 2,567 s each on 16 vCPUs (AMD EPYC, Intel Xeon).", "r²SCAN+rVV10 force constants in VASP, 4 runs (97 to 100 atoms): 1,359 to 1,531 s each on 16 vCPUs (AMD EPYC).", "r²SCAN+rVV10 elastic constants in VASP, 6 runs (97 to 100 atoms): 1,904 to 2,618 s each on 16 vCPUs (AMD EPYC, Intel Xeon).", "HSE06 levels in VASP, 4 runs (97 to 100 atoms): 180 to 293 s each on 16 vCPUs (AMD EPYC, Intel Xeon).", "r²SCAN optical spectrum in VASP, 4 runs (97 to 100 atoms): 941 to 1,795 s each on 16 vCPUs (AMD EPYC, Intel Xeon)."]}